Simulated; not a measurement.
{"formula": "K4BaSi3O9", "space_group": "Ama2", "property": "piezoelectric response", "method": {"name": "r²SCAN, from the Berry phases and stresses of strained cells, the Born charges and the vibrations at Γ, at 0 K", "program": "dft", "known_error": "In our tests of r²SCAN on three crystals like wurtzite, d₃₃ was 2 to 20% from the measured one, and a soft crystal's coefficients, or those whose electrons' and atoms' parts largely cancel, can be much further off."}, "notes": ["The coefficients are the independent ones of one domain, in Voigt's notation, with x along a and y in the plane of a and b. e is for a held strain, and d for a free crystal. Both change sign in the inverted crystal.", "The remaining notes are on the crystal's structure and ground state.", "The gap in r²SCAN is typically 20 to 30% too narrow, by our tests."], "caution": "Some of these results are doubtful; see the notes after them.", "structure": {"cell": {"a": 11.141, "b": 8.117, "c": 11.974}, "sites": [["K", "4a", 0, 0, 0], ["K", "4a", 0, 0, 0.4725], ["K", "4b", 0.25, 0.0496, 0.6876], ["K", "4b", 0.25, 0.2422, 0.9696], ["Ba", "4b", 0.25, 0.0033, 0.2255], ["Si", "4b", 0.25, 0.2725, 0.4274], ["Si", "8c", 0.0266, 0.3028, 0.246], ["O", "4a", 0, 0, 0.7172], ["O", "4b", 0.25, 0.0814, 0.4619], ["O", "4b", 0.25, 0.4079, 0.5235], ["O", "8c", 0.0856, 0.2248, 0.1362], ["O", "8c", 0.0923, 0.2782, 0.7971], ["O", "8c", 0.132, 0.3065, 0.3452]], "relaxed_in": "r²SCAN", "starting_structure": "a calculated one from the Materials Project"}, "values": {"largest_longitudinal_e_C_per_m2": 0.27, "largest_longitudinal_d_pC_per_N": 3.8, "largest_shear_d_pC_per_N": 6.7, "size_of_hydrostatic_d_pC_per_N": 0.7, "largest_longitudinal_g_mV_m_per_N": 56.1, "largest_thickness_coupling_k2_percent": 1.1, "largest_shear_thickness_coupling_k2_percent": 2.1, "largest_clamped_film_e31f_C_per_m2": 0.31, "largest_harvesting_figure_GPa": 1.4, "e_C_per_m2": {"e15": 0.1, "e24": 0.17, "e31": -0.01, "e32": 0.21, "e33": -0.27}, "d_pC_per_N": {"d15": 3.2, "d24": 5.6, "d31": -0.1, "d32": 3.3, "d33": -3.8}, "elastic_constants_GPa": {"C11": 120, "C12": 41.7, "C13": 35.5, "C22": 106, "C23": 33.7, "C33": 97.7, "C44": 29.9, "C55": 30.4, "C66": 39.3}}, "ground_state": {"method": "r²SCAN", "program": "dft", "energy_above_hull_meV_per_atom": 0, "magnetic_order": "none"}, "notes_on_the_results": {"notes": ["The longitudinal e is largest in size along c, at −0.27 C/m². Of that, +0.07 comes from the electrons with the atoms held, and −0.34 from the atoms' shifts.", "A plate's most nearly longitudinal thickness vibration has a coupling k² of up to 1.1%, with the plate's normal along c. Along it, the static permittivity with the cell held is 7.5, and the stiffness against stretching is 98 GPa. A shear thickness vibration's k² is up to 2.1%, with the normal along (x, y, z) = (0.00, 0.50, 0.87). Its motion is along (x, y, z) = (0.00, 0.87, −0.50), with an e of 0.22 C/m² in size and a stiffness at zero field of 33.1 GPa. The static permittivity along that normal is 8.0.", "In a film that its substrate holds in the plane, the transverse coefficient e₃₁,f, which is the charge on its faces for a stretch in the plane, is up to 0.31 C/m² in size, with the film's normal along c. With that normal, e₃₁,f is +0.31 C/m² for a stretch along (x, y, z) = (0.00, 1.00, 0.00), against +0.09 for one across that. Of the +0.31, −0.06 comes from the electrons with the atoms held, and +0.37 from the atoms' shifts. The harvesting figure e₃₁,f²/ε is up to 1.4 GPa, with the normal along c, where the film's relative permittivity is 7.6.", "In size, the largest longitudinal d is 3.8 pC/N, along c. The largest voltage coefficient g of a plate with electrodes on its faces, which is d over the free crystal's permittivity, both along its normal, is 56.1 mV m/N, along c. The largest shear coefficient of any cut is 6.7 pC/N in size, with the field along (x, y, z) = (0.00, 0.51, 0.86), and the shear in a plane that contains the field. The hydrostatic coefficient, which is the polarisation that an equal pressure on all sides gives, is 0.7 pC/N in size. For a field along the polar axis, in whichever sense gives the larger result, the least of the three principal strain coefficients is −3.3 pC/N.", "The lowest vibration at Γ, at 15 cm⁻¹, is too near zero to tell whether the crystal would distort."]}, "run_times": {"this_property": ["r²SCAN DFPT Γ-point phonons, permittivity and Born charges with their ground state (34 atoms, 18 k-points, further k-points of its own for the field's response): 1.9 min on 16 vCPUs (AMD EPYC).", "r²SCAN single point with Berry-phase polarisation, 7 runs (34 atoms, 48 k-points): 13 to 25 s each on 16 vCPUs (Intel Xeon), summing to 2.3 min.", "Together these used 68 vCPU-minutes."]}}